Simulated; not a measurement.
{"title": "First ligand exchange, on α-cristobalite SiO₂(101) with 4.9 single silanols per nm²: Ti(NEtMe)₄ binds at O–H and loses NEtMe as HNEtMe", "sort": "first ligand exchange", "process": "Steps of this sort occur in a precursor's half-cycle of atomic layer deposition. These molecules and this surface are one of many combinations that were calculated for comparison, and need not be a working process.", "equation": "O–H* + Ti(NEtMe)₄ → O–Ti(NEtMe)₃* + HNEtMe", "notation": "A star marks what is bound to the surface. NEtMe is ethylmethylamido.", "surface": "α-cristobalite SiO₂(101) with 4.9 single silanols per nm²", "molecules": ["Ti(NEtMe)₄, tetrakis(ethylmethylamido)titanium", "HNEtMe, ethylmethylamine"], "series": [{"series": "on several surfaces: Ti(NEtMe)₄ binds at X–H and loses NEtMe as HNEtMe", "what_changes": "the surface", "here": "α-cristobalite SiO₂(101) with 4.9 single silanols per nm²"}, {"series": "on α-cristobalite SiO₂(101) with 4.9 single silanols per nm²: M(NEtMe)₄ binds at O–H and loses NEtMe as HNEtMe", "what_changes": "the central atom M", "here": "Ti"}, {"series": "on α-cristobalite SiO₂(101) with 4.9 single silanols per nm²: TiL₄ binds at O–H and loses L as HL", "what_changes": "the ligand L", "here": "NEtMe"}], "method": {"slab": "The slab was cut from the bulk crystal, with two sheets of tetrahedra. Its lowest layers are held at the bulk's places, and their cut bonds are capped with H. Its top was annealed with the learned potential PET-MAD-S 1.6, and r²SCAN+rVV10 then chose among several forms. The cell has r²SCAN+rVV10's own lattice constants. For this record DFT relaxed all but the 40 held atoms of the slab's 112 (Si₃₂H₁₆O₆₄), in a periodic cell of 12.86 by 12.86 Å at 99° (1.63 nm²) that is 27.5 Å high. Any DFT that went into making the slab beforehand, as for its lattice constants, was done in our DFT code, another plane-wave PAW code.", "dft": "Plane-wave PAW DFT in VASP 6.6.1, with a cutoff of 500 eV, the Γ point alone, Gaussian smearing of 0.01 eV and a dipole correction. Each gas is one molecule in a box, at the same cutoff. The PAW datasets are VASP's C_GW_new, H_GW, N_GW_new, O_GW_new, Si and Ti_sv_GW, whose projectors are applied in real space on slabs. Structures were converged on r²SCAN+rVV10's own forces, to 0.03 eV/Å unless a doubt says otherwise, by our optimiser, in which a learned potential only chooses the next point. Each energy is then a single point from a fresh start, with its total moment held at a whole number. Where a closed shell on a slab had orbitals that polarise easily, or a narrow gap, a start with opposed moments was tried too, and a triplet if that won, if the gap was narrow or, in r²SCAN+rVV10, if one atom had filled and empty levels close together. A molecule with a small gap was tried at other total moments. Other methods began from r²SCAN+rVV10's moments, and on a slab kept an open shell's total. The lowest state is given, and that search can miss a lower one. The values in HSE06-D3(BJ), rev-vdW-DF2 and RPBE are such single points on r²SCAN+rVV10's structures, and not those methods' own minima or saddles. RPBE has no dispersion term, so can put a state that dispersion binds, as it does a large adsorbed molecule, far too high. Short launches in RPBE start each run, seed its spins, and print the charges of r²SCAN+rVV10's orbitals, which they then hold still. Their energies and forces, of which VASP can warn, aren't used.", "search": "Paths were searched with the potential PET-MAD (PET-MAD-S 1.6, learned from r²SCAN without spin), with D3(BJ) added. From 16 choices of reacting atoms it relaxed 224 poses with the bonds half made, tried to climb from 32 of them to saddles, and drove the bonds from 20 other starts, and found 39 paths, repeats included. The choices were of these sorts: at an OH bonded to one Si, with that group's own hydrogen; at an OH bonded to one Si, with the proton of a neighbour, an OH bonded to one Si; at an OH bonded to one Si, with that group's own hydrogen, from a start that also touches an OH bonded to one Si. A second learned potential made 187 further searches for saddles and relaxed 200 poses of the adsorbed gas. The path that is given began as the second potential's proposal. 7 of the lowest paths were then tried in DFT. The record gives one that runs downhill from the gas if there is one, and otherwise the lowest, preferring those without side reactions. Each saddle has a negative curvature in DFT, and was followed down on both sides. A lower path, or another reaction altogether, may exist. Any barrier between the gas and the path's start wasn't searched for in DFT.", "clusters": "A value “on a cluster” is the slab's in HSE06-D3(BJ), plus the named method's less HSE06-D3(BJ)'s on C12H36N4OSiTi, which is cut from each structure around the reacting atoms, with H on its 3 cut bonds. A gas is its own cluster. Those runs are PySCF's, all-electron and scalar-relativistic (X2C), with density fitting and no counterpoise correction. The functionals are in x2c-TZVPPall with added diffuse functions, and the VV10 and rVV10 terms are evaluated on densities that were converged without them. Whatever the cluster leaves out, such as most of a molecule's binding by dispersion, stays the hybrid's. As a test of the cut, the change from r²SCAN+rVV10 to HSE06-D3(BJ) in the reaction energy differs by 0.13 eV between cluster and slab, or 9% of that value. In six other cases, ωB97M-V's values on a cluster lay a mean 0.07 eV (6%) from its values on the whole slab in our DFT code, mostly binding more, and 0.19 eV (25%) for one adsorption.", "zero_point_terms": "They are harmonic, from the vibrations of 15 atoms at and around the reacting bonds, with all the others held. Each is for r²SCAN+rVV10's own states, and needn't suit a method whose value is between others. None is given for a value whose free molecule isn't wholly among those atoms. DFT's are from central differences of 0.03 Å, which soften the turning of an X–H, so that a free H₂'s or HF's reads up to about 200i cm⁻¹. "}, "known_errors": ["This sort of step missed our check against measurements. Against 4 measured apparent activation energies, of silanes with silica's OH and of water with Al–CH₃, with zero-point terms added, r²SCAN+rVV10 was off by 0.27 eV on average (31% of their mean size), and too low in 2. On the same structures the error was 0.26 eV (30%) in HSE06-D3(BJ), 0.28 eV (33%) in rev-vdW-DF2, 0.48 eV (56%) in RPBE. Of 5 differences over 0.3 eV between those cases, r²SCAN+rVV10 had the right sign in 3, and was off by 0.45 eV (55%) on average. One reference was measured in supercritical CO₂, and one is our slope through two measured rates. No barrier of a metal precursor, or on a nitride, was checked. As a rough test of energies, one molecule's ligand exchanges in r²SCAN+rVV10 released this share of a whole cycle's measured heat, which includes the film's condensation: 72% for Al₂O₃. These checks, and any counts of repeated searches, are from calculations in our DFT code, another code. On our DFT code's structures for 81 cases, VASP's barriers and energies differed from that code's by a mean 0.016 eV in r²SCAN+rVV10 (1.4% of their mean size), by 0.009 eV or less in HSE06-D3(BJ) and RPBE (under 1%), and by 0.031 eV in rev-vdW-DF2 (3%). In the 38 quickest of 64 cases that were repeated whole, r²SCAN+rVV10's values differed by a median 0.013 eV (1%). But three of those searches ended with another path or site, and had values up to fourfold, or 1.5 eV, apart.", "In 97 random steps of this kind, searched with one potential, a second search with twice the tries found a path more than 0.1 eV lower, or one with no barrier, in 16, where barriers averaged 0.9 eV. Three slower ones hadn't ended, and neither search can find a mechanism that wasn't among its routes.", "In our DFT code, a finer k-mesh moved barriers and reaction energies by under 0.01 eV on average (under 1%), and by 0.17 eV at most.", "Energies are electronic ones, extrapolated to no smearing, with no zero-point, thermal or entropy terms and no spin–orbit coupling. They hold for this slab and coverage, and the slab's size wasn't varied for this case."], "doubts": ["Some of these results are doubtful; see the notes after them."], "reacting_bonds": {"site_and_mechanism": "at an OH bonded to one Si, with that group's own hydrogen", "bonds_to_form": ["H109–N128", "Ti113–O105"], "bonds_to_break": ["O105–H109"], "bonds_free_to_break_or_stay": ["Ti113–N128"]}, "outcome": "One saddle was found on the path. The path's largest rise is from the path's end to the products apart.", "values": [{"quantity": "barrier, for a later part of the step", "definition": "The energy of the saddle less that of the path's start.", "eV": {"r²SCAN+rVV10": 0.19, "HSE06-D3(BJ)": 0.22, "rev-vdW-DF2": 0.27, "RPBE": 0.47, "ωB97M-V on a cluster": 0.16}, "agreement": "The slab's 3 methods with dispersion span 0.08 eV, or 42% of r²SCAN+rVV10's value.", "zero_point_term_to_add_eV": {"r²SCAN+rVV10": 0.0}}, {"quantity": "saddle's energy from the gas, for a later part of the step", "definition": "The energy of the saddle less that of the reactants apart. It's negative where the saddle lies below the gas's level.", "eV": {"r²SCAN+rVV10": -1.26, "HSE06-D3(BJ)": -1.22, "rev-vdW-DF2": -1.12, "RPBE": 0.58, "ωB97M-V on a cluster": -1.26}, "agreement": "The slab's 3 methods with dispersion agree on the sign, and span 0.14 eV, or 11% of r²SCAN+rVV10's value. RPBE, without dispersion, has the opposite sign to r²SCAN+rVV10."}, {"quantity": "reverse barrier, for a part of the step", "definition": "The energy of the saddle less that of the path's end.", "eV": {"r²SCAN+rVV10": 0.63, "HSE06-D3(BJ)": 0.54, "rev-vdW-DF2": 0.56, "RPBE": 0.08, "ωB97M-V on a cluster": 0.61}, "agreement": "The slab's 3 methods with dispersion span 0.09 eV, or 14% of r²SCAN+rVV10's value.", "zero_point_term_to_add_eV": {"r²SCAN+rVV10": -0.03}}, {"quantity": "largest rise", "definition": "Each method's own largest rise from one state to a later one, between the reactants and the products, among the states that it calculated. In r²SCAN+rVV10 it's from the path's end to the products apart.", "eV": {"r²SCAN+rVV10": 0.44, "HSE06-D3(BJ)": 0.24, "rev-vdW-DF2": 0.35, "RPBE": 0.58, "ωB97M-V on a cluster": 0.32}, "agreement": "The slab's 3 methods with dispersion span 0.20 eV, or 45% of r²SCAN+rVV10's value."}, {"quantity": "adsorption energy", "definition": "The energy of the adsorbed complex less that of the reactants apart. It's negative where the gas binds, before it reacts. Only places near the reacting sites were searched.", "eV": {"r²SCAN+rVV10": -1.22, "HSE06-D3(BJ)": -1.21, "rev-vdW-DF2": -1.09, "RPBE": 0.5, "ωB97M-V on a cluster": -1.16}, "agreement": "The slab's 3 methods with dispersion agree on the sign, and span 0.13 eV, or 11% of r²SCAN+rVV10's value. RPBE, without dispersion, has the opposite sign to r²SCAN+rVV10."}, {"quantity": "reaction energy", "definition": "The energy of the products apart less that of the reactants apart. It's negative where the step releases energy. The surface after was relaxed from this path's end, and may not be in its lowest form.", "eV": {"r²SCAN+rVV10": -1.46, "HSE06-D3(BJ)": -1.52, "rev-vdW-DF2": -1.32, "RPBE": -0.59, "ωB97M-V on a cluster": -1.55}, "agreement": "The slab's 3 methods with dispersion agree on the sign, and span 0.20 eV, or 14% of r²SCAN+rVV10's value. RPBE, without dispersion, has the same sign as r²SCAN+rVV10."}, {"quantity": "reaction energy to the lowest product found", "definition": "The same equation's energy, to the lowest product of a separate search over sites and conformers, which a learned potential proposed and DFT relaxed. No path to that product was calculated. This case's series take this value. Its route or site, before it relaxed: at an OH bonded to one Si, with that group's own hydrogen. In it O98 is bonded to Si74 and Ti113; Ti113 is bonded to O98, N140, N116 and N152.", "eV": {"r²SCAN+rVV10": -1.84, "HSE06-D3(BJ)": -1.93, "rev-vdW-DF2": -1.69, "RPBE": -0.66}, "agreement": "The slab's 3 methods with dispersion agree on the sign, and span 0.24 eV, or 13% of r²SCAN+rVV10's value. RPBE, without dispersion, has the same sign as r²SCAN+rVV10."}, {"quantity": "reaction energy before anything leaves", "definition": "The energy of the path's end less that of the reactants apart.", "eV": {"r²SCAN+rVV10": -1.89, "HSE06-D3(BJ)": -1.76, "rev-vdW-DF2": -1.68, "RPBE": 0.5, "ωB97M-V on a cluster": -1.88}, "agreement": "The slab's 3 methods with dispersion agree on the sign, and span 0.21 eV, or 11% of r²SCAN+rVV10's value. RPBE, without dispersion, has the opposite sign to r²SCAN+rVV10."}, {"quantity": "desorption energy of what leaves", "definition": "The energy of the products apart less that of the path's end. It includes the surface's relaxation afterwards, and no barrier to it was searched for.", "eV": {"r²SCAN+rVV10": 0.44, "HSE06-D3(BJ)": 0.24, "rev-vdW-DF2": 0.35, "RPBE": -1.09, "ωB97M-V on a cluster": 0.32}, "agreement": "The slab's 3 methods with dispersion agree on the sign, and span 0.20 eV, or 45% of r²SCAN+rVV10's value. RPBE, without dispersion, has the opposite sign to r²SCAN+rVV10."}], "notes": ["No rate is given, since the barrier or the vibrations that were calculated don't support one.", "HSE06-D3(BJ)'s exact exchange is on VASP's coarser grid (PRECFOCK = Fast). "], "states": {"about": "All of these are r²SCAN+rVV10's, unless a key names another method. An atom's number is its place in the cell, and a bonded neighbour is any atom within about 1.3 times the sum of the covalent radii, which at a saddle can be a mere contact. Energies count from the surface before the step, with any arriving gas far away. An imaginary wavenumber is from DFT's curvature along a direction that the optimiser's model gave, so its size is roughly a lower limit. Stiff vibrations are the harmonic ones above 1300 cm⁻¹, of the atoms around the reacting bonds alone. A slab's gap and edges are those of the whole thin slab at its k-points, surface states and underside included, so they aren't the material's own. Where a molecule has no bound empty level, its LUMO is a state of its box. The dipole is the whole cell's, and is positive where its positive end is on top. Bader's charges are from VASP's smooth valence density, in basins that critic2 found, and in tests lay up to 0.23 e from those of our DFT code (about 6% of Si's, and 10% of H's). ", "in_order": [{"state": "the surface before the step", "is": "a minimum", "lengths_Å": {"O105–H109": 0.96}, "stiff_vibrations_per_cm": [3773], "bonded_neighbours_Å": {"O105": "H109 0.96, Si81 1.63", "H109": "O105 0.96"}, "bader_charges_e": {"O105": -1.49, "H109": 0.69}, "gap_eV": {"r²SCAN+rVV10": 6.71, "HSE06-D3(BJ)": 7.75}, "band_edges_from_the_vacuum_eV": {"r²SCAN+rVV10": {"highest_filled": -8.31, "lowest_empty": -1.6}, "HSE06-D3(BJ)": {"highest_filled": -9.2, "lowest_empty": -1.44}}, "dipole_e_Å": -0.1}, {"state": "the arriving gas", "is": "a molecule of TiC₁₂H₃₂N₄", "lengths_Å": {"Ti113–N128": 1.91}, "bonded_neighbours_Å": {"Ti113": "N152 1.91, N128 1.91, N140 1.92, N116 1.92", "N128": "C129 1.44, C127 1.45, Ti113 1.91"}, "bader_charges_e": {"Ti113": 2.03, "N128": -1.26}, "homo_lumo_gap_eV": {"r²SCAN+rVV10": 3.27, "HSE06-D3(BJ)": 4.38}}, {"state": "the adsorbed complex", "is": "a minimum off the path, the lowest that was found with the gas whole, which may lie at another site", "energy_eV": -1.22, "lengths_Å": {"Ti113–N128": 2.01, "N128–H109": 1.53, "Ti113–H109": 2.77}, "bonded_neighbours_Å": {"H109": "O105 1.06", "Ti113": "N152 1.88, N140 1.89, N116 1.90, N128 2.01", "N128": "C129 1.46, C127 1.47, Ti113 2.01"}, "bader_charges_e": {"H109": 0.64, "Ti113": 2.02, "N128": -1.27, "sum over the atoms from the gas": 0.18}, "gap_eV": {"r²SCAN+rVV10": 3.47, "HSE06-D3(BJ)": 4.54}, "dipole_e_Å": 0.51}, {"state": "the path's start", "is": "a minimum", "energy_eV": -1.46, "lengths_Å": {"H109–N128": 1.07, "Ti113–O105": 3.75, "O105–H109": 1.58, "Ti113–N128": 2.12}, "bonded_neighbours_Å": {"O105": "Si81 1.58", "H109": "N128 1.07", "Ti113": "N116 1.87, N152 1.88, N140 1.89, N128 2.12", "N128": "H109 1.07, C129 1.48, C127 1.49, Ti113 2.12"}, "bader_charges_e": {"O105": -1.54, "H109": 0.54, "Ti113": 2.0, "N128": -1.25, "sum over the atoms from the gas": 0.33}, "gap_eV": {"r²SCAN+rVV10": 3.58, "HSE06-D3(BJ)": 4.66}, "dipole_e_Å": 1.13}, {"state": "the saddle", "is": "a saddle", "energy_eV": -1.26, "lengths_Å": {"H109–N128": 1.04, "Ti113–O105": 2.79, "O105–H109": 1.7, "Ti113–N128": 2.19}, "angles_deg": {"O105–H109–N128": 148, "Ti113–N128–H109": 90, "H109–O105–Ti113": 60, "N128–Ti113–O105": 63}, "bonded_neighbours_Å": {"O105": "Si81 1.58", "H109": "N128 1.04", "Ti113": "N116 1.88, N140 1.90, N152 1.90, N128 2.19", "N128": "H109 1.04, C129 1.47, C127 1.48, Ti113 2.19"}, "bader_charges_e": {"O105": -1.55, "H109": 0.51, "Ti113": 2.03, "N128": -1.25}, "gap_eV": {"r²SCAN+rVV10": 3.34, "HSE06-D3(BJ)": 4.43}, "dipole_e_Å": 0.79}, {"state": "the path's end", "is": "a minimum", "energy_eV": -1.89, "lengths_Å": {"H109–N128": 1.02, "Ti113–O105": 2.03, "O105–H109": 2.09, "Ti113–N128": 2.27}, "bonded_neighbours_Å": {"O105": "Si81 1.59, Ti113 2.03", "H109": "N128 1.02", "Ti113": "N116 1.88, N140 1.96, N152 2.02, N128 2.27, O105 2.03", "N128": "H109 1.02, C129 1.47, C127 1.49, Ti113 2.27"}, "bader_charges_e": {"O105": -1.52, "H109": 0.48, "Ti113": 2.1, "N128": -1.19}, "gap_eV": {"r²SCAN+rVV10": 2.73, "HSE06-D3(BJ)": 3.83}, "dipole_e_Å": 0.67}, {"state": "the surface after the step", "is": "a minimum", "lengths_Å": {"Ti113–O105": 1.87}, "bonded_neighbours_Å": {"O105": "Si81 1.61, Ti113 1.87", "Ti113": "O105 1.87, N116 1.88, N140 1.89, N152 1.95"}, "bader_charges_e": {"O105": -1.46, "Ti113": 2.07}, "gap_eV": {"r²SCAN+rVV10": 3.16, "HSE06-D3(BJ)": 4.3}, "band_edges_from_the_vacuum_eV": {"r²SCAN+rVV10": {"highest_filled": -5.14, "lowest_empty": -1.98}, "HSE06-D3(BJ)": {"highest_filled": -5.76, "lowest_empty": -1.47}}, "dipole_e_Å": 0.68}, {"state": "the leaving gas", "is": "a molecule of C₃H₉N", "lengths_Å": {"H109–N128": 1.02}, "bonded_neighbours_Å": {"H109": "N128 1.02", "N128": "H109 1.02, C129 1.45, C127 1.46"}, "bader_charges_e": {"H109": 0.38, "N128": -1.14}, "homo_lumo_gap_eV": {"r²SCAN+rVV10": 5.14, "HSE06-D3(BJ)": 5.6}}]}, "structures": {"about": "Positions in Å of the reacting groups and the atoms that hold them, with the vacuum along +z. The slab is periodic in its plane, so two bonded atoms may be printed a cell apart. The minima and saddles are r²SCAN+rVV10's.", "the path's start": "Si81 4.96 12.18 12.79; O105 4.63 11.34 14.09; H109 5.66 11.38 15.29; Ti113 5.63 12.87 17.35; C114 7.05 16.38 16.74; C115 6.91 15.00 16.11; N116 5.59 14.41 16.29; C117 4.54 15.07 15.54; H118 6.40 17.10 16.25; H119 6.80 16.35 17.80; H120 8.08 16.74 16.63; H121 7.66 14.33 16.55; H122 7.14 15.05 15.03; H123 3.58 14.56 15.69; H124 4.41 16.11 15.85; H125 4.76 15.06 14.46; C126 8.88 11.51 16.33; C127 7.68 11.65 15.42; N128 6.37 11.35 16.08; C129 6.31 9.96 16.58; H130 9.77 11.84 15.79; H131 9.05 10.47 16.63; H132 8.78 12.12 17.24; H133 7.60 12.66 15.02; H134 7.77 10.98 14.57; H135 5.28 9.73 16.86; H136 6.95 9.83 17.46; H137 6.63 9.26 15.80; C138 7.09 14.76 20.60; C139 7.67 13.97 19.42; N140 6.74 13.00 18.88; C141 6.65 11.78 19.68; H142 6.20 15.31 20.28; H143 6.81 14.10 21.42; H144 7.82 15.48 20.97; H145 8.59 13.45 19.74; H146 7.96 14.66 18.63; H147 5.95 11.07 19.23; H148 6.30 11.97 20.70; H149 7.63 11.28 19.74; C150 2.88 10.80 19.55; C151 3.30 12.22 19.20; N152 3.90 12.35 17.88; C153 2.97 12.15 16.77; H154 2.48 10.77 20.57; H155 2.12 10.41 18.88; H156 3.74 10.12 19.51; H157 4.01 12.59 19.94; H158 2.42 12.88 19.25; H159 3.49 12.28 15.81; H160 2.56 11.14 16.76; H161 2.14 12.87 16.82", "the saddle": "Si81 5.02 12.21 12.91; O105 4.77 11.55 14.32; H109 6.18 10.99 15.10; Ti113 5.47 12.54 16.83; C114 7.02 16.21 16.58; C115 6.88 14.84 15.92; N116 5.55 14.25 16.06; C117 4.51 15.01 15.39; H118 6.41 16.95 16.06; H119 6.71 16.18 17.63; H120 8.06 16.54 16.54; H121 7.62 14.15 16.35; H122 7.14 14.92 14.85; H123 3.55 14.51 15.49; H124 4.40 16.01 15.81; H125 4.74 15.11 14.32; C126 9.09 11.65 16.71; C127 8.13 11.44 15.55; N128 6.77 11.00 15.96; C129 6.74 9.64 16.52; H130 10.03 12.03 16.32; H131 9.30 10.72 17.23; H132 8.70 12.37 17.43; H133 8.01 12.36 14.97; H134 8.55 10.69 14.88; H135 5.70 9.35 16.70; H136 7.28 9.60 17.47; H137 7.19 8.93 15.82; C138 6.05 14.56 20.07; C139 7.01 13.77 19.18; N140 6.36 12.66 18.51; C141 6.38 11.45 19.31; H142 5.24 14.98 19.47; H143 5.60 13.91 20.84; H144 6.57 15.37 20.58; H145 7.85 13.39 19.78; H146 7.44 14.45 18.45; H147 5.78 10.66 18.85; H148 5.97 11.63 20.32; H149 7.41 11.08 19.43; C150 2.73 10.49 19.02; C151 3.20 11.91 18.75; N152 3.71 12.12 17.40; C153 2.63 12.17 16.43; H154 2.38 10.40 20.05; H155 1.91 10.20 18.36; H156 3.55 9.78 18.88; H157 3.98 12.19 19.46; H158 2.37 12.61 18.92; H159 3.03 12.43 15.45; H160 2.11 11.20 16.32; H161 1.88 12.92 16.71", "the path's end": "Si81 5.02 12.13 12.78; O105 4.84 11.29 14.12; H109 6.31 10.05 14.94; Ti113 4.69 11.73 16.10; C114 5.93 15.73 16.72; C115 6.14 14.39 16.01; N116 4.93 13.59 15.91; C117 3.81 14.29 15.29; H118 5.31 16.40 16.12; H119 5.46 15.59 17.70; H120 6.90 16.22 16.86; H121 6.90 13.81 16.54; H122 6.53 14.58 15.00; H123 3.04 13.58 15.00; H124 3.36 15.02 15.97; H125 4.13 14.81 14.38; C126 8.29 11.65 17.12; C127 7.72 11.22 15.78; N128 6.50 10.37 15.89; C129 6.73 9.17 16.71; H130 9.05 12.42 16.95; H131 8.76 10.82 17.64; H132 7.51 12.06 17.77; H133 7.45 12.08 15.16; H134 8.48 10.65 15.23; H135 5.87 8.50 16.62; H136 6.87 9.44 17.75; H137 7.62 8.64 16.34; C138 4.02 13.50 19.50; C139 5.24 12.80 18.91; N140 4.90 11.67 18.05; C141 4.76 10.47 18.84; H142 3.40 13.91 18.70; H143 3.40 12.82 20.09; H144 4.33 14.32 20.16; H145 5.89 12.45 19.73; H146 5.82 13.53 18.35; H147 4.44 9.62 18.24; H148 4.01 10.59 19.64; H149 5.70 10.19 19.34; C150 1.41 11.25 18.16; C151 1.74 11.83 16.79; N152 2.76 11.14 16.00; C153 2.59 9.69 15.98; H154 0.68 11.91 18.66; H155 0.96 10.26 18.09; H156 2.29 11.19 18.79; H157 2.06 12.87 16.91; H158 0.81 11.86 16.20; H159 3.32 9.22 15.32; H160 2.68 9.22 16.98; H161 1.60 9.41 15.59"}, "notes_on_the_results": {"doubts": ["At the path's start O105–H109 parted already. No saddle was located for that, and one may lie higher.", "The barrier counts from the path's start, in which a bond has already changed, and which lies 0.24 eV below the whole adsorbed gas."]}, "run_times": ["search for the step's paths with the learned potential PET-MAD and D3(BJ) (161 atoms): 9,759 s on 16 vCPUs (AMD EPYC).", "first guesses at the step's saddles with the learned potential PET-MAD and D3(BJ) (161 atoms): 968 s on 16 vCPUs (AMD EPYC).", "searches for saddles and their ends with a learned potential, and not DFT, 3 runs (161 atoms): 23 to 339 s each on one shared H100.", "relaxations with a learned potential, and not DFT, 2 runs (148 to 161 atoms): 53 to 87 s each on one shared H100.", "checks of the proposed structures with the learned potential PET-MAD and D3(BJ), 2 runs (161 atoms): 137 to 606 s each on 8 vCPUs (Intel Xeon).", "search for the lowest product with the learned potential PET-MAD and D3(BJ) (161 atoms): 688 s on 16 vCPUs (Intel Xeon).", "single points of a molecule or a capped cluster in HSE06-D3(BJ), ωB97M-V, r²SCAN+rVV10, in a triple-zeta basis, in PySCF, 2 runs (6 to 13 atoms): 34 to 44 s each on 8 vCPUs (AMD EPYC).", "single points of a molecule or a capped cluster in HSE06-D3(BJ), ωB97M-V, r²SCAN+rVV10, in a triple-zeta basis, in PySCF, 2 runs (42 to 49 atoms): 792 to 950 s each on 16 vCPUs (AMD EPYC).", "single points of a molecule or a capped cluster in HSE06-D3(BJ), ωB97M-V, r²SCAN+rVV10, in a triple-zeta basis, in PySCF, 4 runs (55 atoms): 584 to 928 s each on 32 vCPUs (AMD EPYC, Intel Xeon)."]}